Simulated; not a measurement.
{"formula": "Hg2SnCl2", "space_group": "R-3m", "property": "band gap", "method": {"name": "HSE06, without phonons or spin–orbit coupling, but for the values that name the coupling", "program": "dft", "known_error": "In our tests on 150 semiconductors to which it gave 1 to 4 eV, HSE06 missed the measured gap by 0.3 eV on average, and was up to about 1 eV too narrow in ionic ones."}, "notes": ["The change that spin–orbit coupling makes to the gap is from HSE06 made self-consistent with it.", "Coordinates of k are in the reciprocal axes of the conventional cell."], "values": {"band_gap_eV": 1.5, "gap_type": "direct", "valence_top_at": "zone-boundary point k = (0, 0, 1.5)", "conduction_bottom_at": "zone-boundary point k = (0, 0, 1.5)", "least_direct_gap_eV": 1.5, "band_gap_with_spin_orbit_eV": 1.47, "least_direct_gap_with_spin_orbit_eV": 1.47}, "structure": {"cell": {"a": 4.159, "c": 31.742}, "sites": [["Hg", "6c", 0, 0, 0.1344], ["Sn", "3a", 0, 0, 0], ["Cl", "6c", 0, 0, 0.3817]], "relaxed_in": "r²SCAN+rVV10", "starting_structure": "a calculated one from the Alexandria database"}, "ground_state": {"method": "r²SCAN+rVV10", "program": "dft", "energy_above_hull_meV_per_atom": 165, "band_gap_eV": 1.24, "band_gap_with_spin_orbit_eV": 1.2, "magnetic_order": "none"}, "run_times": {"this_property": ["HSE06 single point with band energies, 2 runs (5 atoms): 3 s (25 k-points, bands at 1 k-point) and 15 s (100 k-points, bands at 2 k-points) on 16 vCPUs.", "HSE06+SOC single point with band energies (5 atoms, 25 k-points, bands at 1 k-point): 49 s on 16 vCPUs (Intel Xeon).", "Together these used 18 vCPU-minutes."]}}